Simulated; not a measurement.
{"formula": "GdRuIrSi2", "space_group": "I-4m2", "property": "Mössbauer parameters", "of": {"nucleus": "155Gd"}, "method": {"name": "r²SCAN", "program": "dft", "known_error": "In our tests its isomer shifts missed 17 measured ones by 0.02 mm/s on average, of a range of 0.7."}, "notes": ["The parameters are for atoms at rest. Velocities are for the γ ray of 86.5 keV. The coupling is eQVzz, for the ground level's tabulated quadrupole moment Q of +1270 mb (Stone, IAEA, INDC(NDS)-0833, 2021).", "The isomer shift is against a source in SmPd₃, from the density at the nucleus by a straight line that is fitted to the measured shifts of 17 sites. Thirteen of those sites are in closely related silicides, and none is in an oxide. In our tests on three metals, Vzz was 0.4 to 1.6 times the measured one.", "Spin–orbit coupling is left out, which can move the gradients at and beside Gd and Ir. In our tests it moved some heavy elements' by next to nothing, and Bi's in Bi₂Se₃ by over half.", "The gradients are those of the magnetic state, whose order, uneven filling of the orbitals or slight distortion can give a site a gradient or an asymmetry that the structure's symmetry forbids.", "The remaining notes are on the crystal's structure and ground state.", "r²SCAN can choose the wrong magnetic order in a metal."], "structure": {"cell": {"a": 4.126, "c": 9.769}, "sites": [["Gd", "2a", 0, 0, 0], ["Ru", "2c", 0, 0.5, 0.25], ["Ir", "2d", 0, 0.5, 0.75], ["Si", "4e", 0, 0, 0.3717]], "relaxed_in": "r²SCAN", "starting_structure": "a calculated one from the Open Quantum Materials Database"}, "values": {"sites": {"Gd": {"isomer_shift_mm_per_s": 0.5, "quadrupole_coupling_mm_per_s": -5.92, "Vzz_1e21_V_per_m2": -13.5, "asymmetry": 0.0, "Vzz_axis": "along c"}}}, "ground_state": {"method": "r²SCAN", "program": "dft", "energy_above_hull_meV_per_atom": 0, "magnetic_order": "antiferromagnetic"}, "notes_on_the_results": {"notes": ["No hyperfine field is given, since in our tests at Eu and Gd its contact part was 3 to 8 times the whole measured field."]}, "run_times": {"this_property": ["r²SCAN single point with electric field gradients, 2 runs (10 atoms, spin-polarised): 74 s (1,152 k-points) and 2.7 min (2,688 k-points) on 16 vCPUs (AMD EPYC)."]}}